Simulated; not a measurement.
{"material": "amorphous Si₇₉P₁₅Al₆ oxide", "family": "silicate glasses and oxynitrides", "design": {"base": "Si", "second": "Al", "second_percent": 6, "third": "P", "third_percent": 15, "fourth": null, "fourth_percent": 0, "nitrogen": 0}, "nominal_atomic_percent": {"Al": 1.97, "O": 67.16, "P": 4.93, "Si": 25.94}, "method": "One cell of this glass, which learned potentials quenched from the melt and DFT then relaxed. One cell's values scatter about the glass's. Springs kept the hot anions from pairing. So fast a quench leaves more disorder than a real glass has, and the composition may really crystallise or unmix. VASP then calculated the cells in r²SCAN+rVV10 at one k-point, without spin. A cell counts as relaxed if no force is over 0.15 eV/Å. A learned potential proposes how the ions follow a strain or a field, and directions in which it slides are pinned. That can leave one cell's modulus a fifth too high. The moduli are Voigt's averages, an upper bound. Neighbours are counted within 1.32 times the cation's usual distance to its three nearest anions, and their means are over the cations. The mean bond length averages each kind of bond's median. The formation energy is from the elements' crystals and molecules, whose runs had their own cutoff and k-meshes, with no correction. The electrons' responses are plain r²SCAN's. The spectrum is of independent electrons on a finer mesh, with the empty bands raised by HSE06's shift. Tauc's line is fitted where α is 30,000 to 200,000 per cm, and no gap is given where it ends well below the cells' lowest transitions. The index is at 633 nm, from ε∞ in a finite field, with that spectrum's dispersion.", "check_against_measurements": {"summary": "Against measurements on dense films and bulk glasses of oxides and oxynitrides, this method's mean error, and its root-mean-square error in a change, were: density 1% low and 5% (45 cases); Young's modulus 18% low and 21% (29 cases); index 1% high and 3% (34 cases); dielectric constant κ 3% low and 37% (76 cases); Tauc gap 13% low and 23% (31 cases, and 1 with no value). Over amorphous materials of all sorts, they were 1% high and 2% for 50 bond lengths, and 1% high and 13% for 53 coordination numbers. No formation energy or thermal conductivity was compared.", "properties": {"density": {"bar": "met", "least_change_taken_as_resolved": "12%"}, "Young's modulus": {"bar": "missed, with an error in a change of 21% (23% among films), against a bar of 11% and 64% for predicting no change", "least_change_taken_as_resolved": "26%"}, "refractive index": {"bar": "missed, with an error in a change of 4.1% among films, against a bar of 3.5% and 19% for predicting no change", "least_change_taken_as_resolved": "7%"}, "dielectric constant κ": {"bar": "missed, with an error in a change of 37% (45% among films), against a bar of 15% and 90% for predicting no change", "least_change_taken_as_resolved": "57%"}, "Tauc gap": {"bar": "missed, with an error in a change of 23%, against a bar of 9% and 39% for predicting no change", "least_change_taken_as_resolved": "26%"}, "mean bond length": {"bar": "missed, with an error in a change of 2.7% among films, against a bar of 2% and 22% for predicting no change", "least_change_taken_as_resolved": "4%"}, "mean coordination number": {"bar": "missed, with an error in a change of 13% (15% among films), against a bar of 10% and 69% for predicting no change", "least_change_taken_as_resolved": "17%"}}}, "atoms_in_the_cell": {"Al": 3, "O": 67, "P": 5, "Si": 25}, "density_g_per_cm3": 2.221, "youngs_modulus_gpa": 59.681, "mean_coordination": 4.0, "mean_bond_length_angstrom": 1.621, "formation_energy_ev_per_atom": -2.857, "static_dielectric_constant": 3.944, "refractive_index": 1.458, "tauc_gap_ev": 7.718, "bulk_modulus_gpa": 40.955, "shear_modulus_gpa": 23.737, "electronic_dielectric_constant": 2.104, "hse06_gap_between_levels_at_gamma_ev": 6.407, "failures": [], "structure_from_the_learned_potential": {"cubic_cell_side_angstrom": 11.45, "positions_angstrom": {"Al": [[5.613, 10.523, 1.454], [7.178, 1.088, 3.161], [2.812, 6.505, 3.902]], "O": [[4.267, 8.439, 6.715], [6.826, 9.542, 2.252], [1.848, 0.569, 9.545], [0.93, 11.407, 4.576], [0.282, 5.368, 8.168], [9.21, 1.806, 8.58], [3.439, 0.876, 4.998], [10.334, 4.414, 10.248], [6.761, 9.01, 7.166], [0.485, 8.898, 3.34], [5.519, 6.407, 5.279], [10.732, 7.515, 5.205], [5.123, 11.021, 6.569], [9.73, 1.72, 1.444], [0.352, 9.177, 6.746], [5.976, 0.483, 4.2], [4.833, 9.727, 8.868], [6.957, 4.002, 7.008], [5.348, 7.562, 10.047], [7.703, 8.417, 4.695], [3.207, 8.704, 10.578], [11.281, 0.122, 7.867], [2.98, 6.434, 5.648], [5.264, 9.139, 4.312], [5.359, 9.789, 11.272], [6.659, 3.51, 1.272], [10.531, 0.355, 10.286], [8.59, 0.089, 3.075], [0.784, 2.721, 11.347], [7.736, 6.593, 6.67], [10.231, 6.844, 2.819], [10.228, 9.973, 4.902], [4.11, 10.366, 2.298], [0.288, 2.436, 8.924], [0.523, 8.008, 10.875], [9.276, 8.72, 6.795], [1.413, 9.616, 8.996], [6.773, 1.457, 8.141], [6.189, 7.102, 2.971], [1.333, 5.159, 10.427], [6.599, 4.81, 3.647], [9.104, 10.803, 0.801], [6.948, 5.707, 9.053], [2.255, 11.186, 6.98], [7.515, 2.039, 10.671], [7.821, 2.661, 3.406], [9.683, 6.916, 0.373], [3.306, 7.92, 3.041], [4.21, 5.466, 3.357], [11.222, 4.907, 1.177], [10.071, 6.918, 9.299], [10.915, 11.122, 2.467], [1.143, 6.283, 3.624], [2.868, 9.822, 4.726], [2.68, 4.722, 8.229], [5.39, 2.177, 6.07], [4.965, 3.198, 8.475], [8.696, 4.938, 2.005], [9.69, 9.2, 10.359], [6.317, 0.848, 1.409], [4.798, 6.212, 7.782], [2.033, 7.025, 8.96], [2.859, 2.9, 9.981], [5.015, 2.46, 11.062], [9.181, 4.843, 7.926], [8.075, 11.153, 9.748], [4.65, 5.014, 10.238]], "P": [[4.694, 8.962, 10.205], [9.594, 0.349, 1.942], [5.58, 5.935, 3.792], [10.595, 8.872, 5.982], [1.652, 5.492, 8.902]], "Si": [[6.396, 2.195, 0.384], [4.999, 0.75, 5.426], [4.3, 6.855, 6.384], [10.665, 1.215, 8.886], [9.369, 10.736, 10.66], [5.388, 6.082, 9.269], [1.5, 2.103, 9.981], [3.826, 9.34, 3.517], [7.67, 5.303, 7.637], [7.541, 3.964, 2.56], [5.254, 9.583, 7.239], [11.409, 10.365, 3.812], [7.821, 8.159, 6.292], [1.325, 11.049, 8.28], [0.003, 7.37, 3.716], [0.179, 4.224, 11.228], [9.954, 5.862, 1.588], [10.355, 7.773, 10.639], [1.739, 8.349, 9.865], [6.048, 2.721, 7.409], [7.858, 1.256, 9.298], [6.576, 8.637, 3.537], [2.335, 11.194, 5.354], [10.286, 5.361, 8.935], [4.352, 3.423, 9.927]]}}, "structure_relaxed_by_dft": {"cubic_cell_side_angstrom": 11.454, "positions_angstrom": {"Al": [[5.618, 10.529, 1.443], [7.169, 1.085, 3.158], [2.813, 6.513, 3.895]], "O": [[4.267, 8.438, 6.714], [6.83, 9.552, 2.25], [1.844, 0.554, 9.547], [0.929, 11.412, 4.58], [0.297, 5.351, 8.173], [9.213, 1.806, 8.585], [3.437, 0.872, 5.002], [10.34, 4.407, 10.248], [6.762, 9.014, 7.174], [0.47, 8.907, 3.336], [5.529, 6.411, 5.283], [10.731, 7.528, 5.201], [5.12, 11.026, 6.577], [9.731, 1.719, 1.443], [0.352, 9.178, 6.748], [5.977, 0.484, 4.208], [4.821, 9.735, 8.87], [6.964, 4.004, 7.003], [5.352, 7.575, 10.037], [7.709, 8.434, 4.701], [3.211, 8.706, 10.574], [11.283, 0.118, 7.863], [2.983, 6.433, 5.639], [5.263, 9.14, 4.311], [5.355, 9.785, 11.274], [6.666, 3.511, 1.276], [10.532, 0.354, 10.282], [8.585, 0.092, 3.067], [0.785, 2.711, 11.353], [7.745, 6.6, 6.671], [10.228, 6.851, 2.815], [10.233, 9.982, 4.913], [4.119, 10.381, 2.296], [0.296, 2.432, 8.925], [0.524, 8.0, 10.896], [9.287, 8.725, 6.798], [1.398, 9.607, 9.006], [6.774, 1.461, 8.142], [6.202, 7.11, 2.982], [1.332, 5.147, 10.431], [6.598, 4.818, 3.647], [9.121, 10.805, 0.804], [6.956, 5.706, 9.053], [2.257, 11.173, 6.984], [7.514, 2.044, 10.674], [7.815, 2.656, 3.412], [9.673, 6.913, 0.37], [3.306, 7.928, 3.033], [4.222, 5.49, 3.351], [11.22, 4.911, 1.174], [10.093, 6.914, 9.301], [10.909, 11.143, 2.479], [1.144, 6.294, 3.616], [2.87, 9.825, 4.721], [2.699, 4.724, 8.251], [5.374, 2.181, 6.084], [4.986, 3.219, 8.491], [8.696, 4.939, 2.013], [9.697, 9.2, 10.366], [6.322, 0.848, 1.405], [4.804, 6.215, 7.784], [2.026, 7.018, 8.976], [2.862, 2.891, 9.977], [5.011, 2.469, 11.072], [9.193, 4.847, 7.919], [8.071, 11.157, 9.76], [4.649, 5.029, 10.253]], "P": [[4.696, 8.967, 10.203], [9.591, 0.351, 1.941], [5.588, 5.946, 3.798], [10.602, 8.877, 5.985], [1.66, 5.486, 8.912]], "Si": [[6.395, 2.2, 0.382], [4.997, 0.752, 5.434], [4.301, 6.851, 6.385], [10.669, 1.216, 8.88], [9.372, 10.737, 10.66], [5.394, 6.086, 9.273], [1.506, 2.091, 9.986], [3.829, 9.35, 3.509], [7.679, 5.305, 7.633], [7.542, 3.964, 2.569], [5.25, 9.585, 7.243], [11.406, 10.376, 3.815], [7.827, 8.167, 6.299], [1.318, 11.036, 8.28], [11.451, 7.374, 3.713], [0.178, 4.214, 11.234], [9.95, 5.863, 1.588], [10.358, 7.771, 10.645], [1.736, 8.345, 9.879], [6.049, 2.727, 7.414], [7.859, 1.258, 9.299], [6.585, 8.648, 3.54], [2.335, 11.193, 5.359], [10.301, 5.354, 8.932], [4.35, 3.436, 9.936]]}}, "run_times": ["melt and quench on the learned potential PET-MAD-S 1.6 (with VASP's single points, to correct its pressure), 6 runs (97 to 104 atoms): 4,774 to 7,324 s each on 4 vCPUs (AMD EPYC, Intel Xeon).", "r²SCAN+rVV10 relaxation in VASP, 6 runs (97 to 104 atoms): 303 to 799 s each on 16 vCPUs (AMD EPYC, Intel Xeon).", "r²SCAN response to a field in VASP, 4 runs (97 to 104 atoms): 1,074 to 1,334 s each on 16 vCPUs (AMD EPYC, Intel Xeon).", "r²SCAN response to a field in VASP (again, by damped steps, as the Born charges had missed their sum rule), 2 runs (97 to 98 atoms): 1,548 to 2,092 s each on 16 vCPUs (AMD EPYC, Intel Xeon).", "r²SCAN+rVV10 force constants in VASP, 4 runs (97 to 104 atoms): 426 to 1,059 s each on 16 vCPUs (AMD EPYC, Intel Xeon).", "r²SCAN+rVV10 elastic constants in VASP, 6 runs (97 to 104 atoms): 677 to 1,382 s each on 16 vCPUs (AMD EPYC, Intel Xeon).", "HSE06 levels in VASP, 4 runs (97 to 104 atoms): 143 to 360 s each on 16 vCPUs (AMD EPYC, Intel Xeon).", "r²SCAN optical spectrum in VASP, 4 runs (97 to 104 atoms): 344 to 760 s each on 16 vCPUs (AMD EPYC, Intel Xeon)."]}